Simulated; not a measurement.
{"formula": "Zr3Co8Al", "space_group": "R3m", "property": "orbital make-up of the electronic states", "method": {"name": "r²SCAN, with Löwdin's projections of the states", "program": "our DFT code", "known_error": "In our tests on 61 crystals, our DFT code and VASP agreed within 0.05 eV on a centre and 1 point on a share nine times in ten, but another choice of orbitals often changes a share by 10 to 60% of itself, and typically moves a centre by 0.1 eV, or by 0.3 for an early metal's d and 0.7 for a metal's p."}, "notes": ["Our DFT code projects the states on free atoms' orbitals, made orthogonal by Löwdin's method, and our own script averages over energy, so counts and shares are approximate.", "A shell's centre is the mean energy of the middle 80% of its filled states, over all its element's atoms, and its marks are the means around their 10% and 90% points. Its count includes its share of the bonds, so a formally empty shell has one too.", "Energies are from the Fermi level, and states are counted down to −12 eV, or −17 for Zr 4d and Al 3p. A shell may have gaps between its marks, so its centre is a mean and needn't be a level. Weight in a distant band can pull a mark far out, and the centre too.", "Densities of states are of both spins, and are converged to about 5%, except beside narrow peaks and in dips. Those at the Fermi level are averaged over about 0.1 eV, so beside a steep edge they take in its tail.", "The rest of the states lies in shells that aren't named, such as most elements' outer s, or in no orbital, as between the atoms. Most metals' empty p shells aren't projected on, so their neighbours' counts and shares take in part of that weight.", "The remaining notes are on the crystal's structure and ground state.", "r²SCAN puts the magnetic metals Cr, Fe and Co too low in energy beside many of their compounds, so one that has been made can seem unstable, most of all where that element is among its competing phases.", "r²SCAN can give a metal moments that are too large, or that the real one lacks, and can choose the wrong order."], "structure": {"cell": {"a": 4.852, "c": 23.8}, "sites": [["Zr", "3a", 0, 0, 0], ["Zr", "3a", 0, 0, 0.1272], ["Zr", "3a", 0, 0, 0.5087], ["Co", "3a", 0, 0, 0.3163], ["Co", "3a", 0, 0, 0.8163], ["Co", "9b", 0.1658, 0.8342, 0.9], ["Co", "9b", 0.167, 0.833, 0.3987], ["Al", "3a", 0, 0, 0.6314]], "relaxed_in": "r²SCAN", "starting_structure": "a calculated one from the Materials Project"}, "values": {"filled_shells": {"Zr 4d": {"electrons_per_atom": 3.2, "centre_eV": -2.69, "lower_mark_eV": -5.0, "upper_mark_eV": -0.7}, "Co 3d": {"electrons_per_atom": 7.8, "centre_eV": -2.47, "lower_mark_eV": -4.2, "upper_mark_eV": -0.7}, "Al 3p": {"electrons_per_atom": 2.6, "centre_eV": -3.57, "lower_mark_eV": -6.1, "upper_mark_eV": -0.9}}, "states_at_the_fermi_level_per_eV_per_atom": 0.93, "mean_states_per_eV_per_atom_in_ranges_from_the_fermi_level": {"−1.5 to 0 eV": 0.95, "−0.3 to 0 eV": 1.09, "0 to 0.3 eV": 0.55, "0 to 1.5 eV": 1.01}, "shares_at_the_fermi_level_percent": {"Co 3d": 72, "Zr 4d": 14, "Al 3p": 3, "the rest": 11}, "states_at_the_fermi_level_per_eV_per_atom_of_its_element": {"Zr 4d": 0.54, "Co 3d": 1.0, "Al 3p": 0.37}}, "ground_state": {"method": "r²SCAN", "program": "our DFT code", "energy_above_hull_meV_per_atom": 65, "magnetic_order": "ferromagnetic"}, "notes_on_the_results": {"notes": ["Within 1.5 eV of the Fermi level the density of states, per eV and atom and averaged over about 0.1 eV, is highest (1.57) at +0.85 eV. Within 1.5 eV of the Fermi level it is lowest (0.41) at +0.25 eV."]}, "run_times": {"this_property": ["Our DFT code, r²SCAN single point with density of states (12 atoms, 9×9×9 k-mesh, 16×16×16 k-mesh for the density of states, spin-polarised): 7.8 min on 16 vCPUs (Intel Xeon)."]}}